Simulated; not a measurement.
{"formula": "LiN3", "space_group": "C2/m", "property": "surface energy and band edges", "of": {"face": "(1 0 0)", "termination": "N, with LiN at 0.62 Å beneath it as cut"}, "method": {"name": "r²SCAN on a slab, with HSE06 for the band edges that are marked so", "program": "dft", "known_error": "In our tests on ten faces, ionisation energies were on average 0.4 eV off in HSE06 and 0.8 in r²SCAN, and up to 1.1 and 1.7 too low (MgO), and seven faces' affinities 0.3 and 0.4 eV off on average, and up to 0.9 and 1.2; the surface energy is untested."}, "notes": ["The band edges are the crystal's own, and leave out the face's states in the gap.", "The cut breaks 12.5 Li–N (2.18 Å) bonds per nm², for the two new faces together.", "The slab is bare and stoichiometric. A learned potential (PET-OMat) chose its cut and starting positions, from which r²SCAN relaxed it, with its middle held. A reconstruction may have been missed.", "The remaining notes are on the crystal's structure and ground state.", "r²SCAN makes azides too stable beside N₂. So an azide can seem stable though the real one would release energy by giving off N₂.", "The gap in r²SCAN is typically 20 to 30% too narrow, by our tests."], "structure": {"cell": {"a": 5.541, "b": 3.296, "c": 4.849, "beta": 105.03}, "sites": [["Li", "2a", 0, 0, 0], ["N", "2d", 0, 0.5, 0.5], ["N", "4i", 0.3849, 0, 0.2605]], "relaxed_in": "r²SCAN", "starting_structure": "a calculated one from the Materials Project", "slab": {"atoms": 32, "thickness_A": 21.4, "surface_cell": {"a": 3.3, "b": 4.85, "gamma": 90.0}}}, "values": {"surface_energy_J_per_m2": 0.25, "ionisation_energy_eV": 6.28, "electron_affinity_eV": 2.14, "ionisation_energy_hse06_eV": 6.79, "electron_affinity_hse06_eV": 1.77, "gap_at_face_eV": 4.03, "filled_surface_states_above_valence_top_eV": 0.11, "tensile_surface_stress_averaged_over_directions_N_per_m": 0.0, "outer_atoms_move_out_from_slab_middle_A": {"N": -0.08}}, "ground_state": {"method": "r²SCAN", "program": "dft", "energy_above_hull_meV_per_atom": 52, "magnetic_order": "none"}, "run_times": {"this_property": ["The learned potential PET-OMat, first guess at the structure, which DFT may not use (4 atoms): 16 s on 4 vCPUs (Intel Xeon).", "The learned potential PET-OMat, screening and relaxations of candidate slabs, 3 runs (at most 128 atoms): from 49 s (1 face) to 3.7 min (12 faces) on 16 vCPUs (Intel Xeon), summing to 5.9 min.", "r²SCAN relaxation in a fixed cell, 6 runs (cell with vacuum): from 7 s (32 atoms, 20 k-points, 4 steps) to 12 s (28 atoms, 12 k-points, 6 steps) on 16 vCPUs, summing to 57 s.", "r²SCAN single point, 5 runs (cell with vacuum): from 6 s (32 atoms, 35 k-points) to 13 s (44 atoms, 16 k-points) on 16 vCPUs, summing to 41 s.", "r²SCAN single point, 7 runs: from 7 s (4 atoms, 315 k-points) to 19 s (24 atoms, 35 k-points, cell with vacuum) on 4 vCPUs (Intel Xeon), summing to 78 s.", "r²SCAN single point with band energies, 3 runs (cell with vacuum): from 14 s (32 atoms, 35 k-points, bands at 37 k-points) to 20 s (44 atoms, 16 k-points, bands at 38 k-points) on 16 vCPUs (Intel Xeon), summing to 51 s.", "r²SCAN single point with band energies, 2 runs (4 atoms, bands at 1 k-point): 6 s (147 k-points) and 7 s (196 k-points) on 4 vCPUs (Intel Xeon).", "HSE06 single point with band energies (4 atoms, 147 k-points, bands at 6 k-points): 6 s on 16 vCPUs (Intel Xeon).", "HSE06 single point, 3 runs (cell with vacuum): from 12 s to 25 s (both of those: 24 atoms, 12 k-points) on 16 vCPUs, summing to 54 s.", "Together these used 2.6 vCPU-hours.", "These runs were for 3 cuts of its faces together."]}}